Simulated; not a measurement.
{"material": "amorphous Si₇₇Y₁₈B₅ oxide", "nominal_atomic_percent": {"B": 1.73, "O": 65.34, "Si": 26.69, "Y": 6.24}, "how_its_cells_were_made": "The learned potential PET-MAD-S 1.6 cooled 6 melts of about 100 atoms (starting temperature 4400 to 4500 K) at 120 K/ps, with its pressure corrected to DFT's, to 45% of their starting temperature, and then to 300 K in a few ps. VASP, in r²SCAN+rVV10 without spin, then relaxed each glass's atoms and volume at 0 K. Springs kept the hot anions from pairing. So fast a quench leaves more disorder than a real glass has, and the composition may really crystallise or unmix.", "cell": "Number 2 of 6. One cell's values scatter about the glass's.", "atoms_in_the_cell": {"B": 2, "O": 64, "Si": 26, "Y": 6}, "structure": {"method": "A learned potential's quench, last relaxed in r²SCAN+rVV10 by our DFT code.", "cubic_cell_side_angstrom": 11.016, "positions_angstrom": {"B": [[7.14, 3.6, 2.54], [1.62, 5.41, 2.75]], "O": [[2.18, 3.31, 10.6], [5.83, 1.54, 8.43], [4.25, 7.01, 4.45], [10.47, 4.24, 4.37], [2.23, 2.13, 2.96], [1.33, 5.14, 5.81], [4.1, 5.38, 10.7], [8.29, 5.48, 10.44], [5.62, 5.18, 5.59], [10.21, 6.3, 0.92], [8.1, 4.63, 5.19], [4.05, 3.11, 4.57], [8.47, 5.6, 7.82], [7.18, 3.71, 1.02], [5.56, 7.51, 6.87], [5.55, 10.19, 7.39], [3.49, 6.15, 6.97], [9.72, 0.76, 7.81], [8.59, 3.48, 2.75], [10.32, 6.83, 5.49], [2.6, 4.78, 3.43], [0.81, 6.29, 3.44], [8.85, 3.17, 8.97], [6.49, 4.24, 9.02], [4.03, 0.31, 3.11], [3.54, 0.19, 8.85], [7.98, 10.5, 10.16], [0.35, 4.99, 10.0], [1.89, 0.17, 1.31], [8.64, 9.32, 7.1], [1.73, 9.73, 10.31], [5.5, 7.36, 1.96], [1.42, 5.11, 1.44], [1.08, 6.91, 7.78], [6.84, 7.05, 4.34], [8.83, 10.39, 1.59], [6.27, 2.42, 5.72], [9.43, 8.45, 3.32], [0.06, 9.11, 1.36], [8.59, 2.01, 4.77], [0.35, 2.57, 8.75], [10.6, 0.13, 10.82], [0.14, 9.35, 7.73], [9.9, 3.17, 6.61], [10.23, 3.66, 0.8], [9.75, 7.62, 9.62], [6.54, 0.22, 4.31], [4.57, 3.52, 7.38], [8.63, 1.69, 0.52], [10.32, 10.47, 5.5], [4.61, 2.93, 10.14], [1.58, 10.61, 3.78], [2.1, 4.47, 8.23], [1.81, 8.45, 5.79], [4.01, 3.57, 1.65], [4.37, 9.05, 10.16], [6.47, 2.46, 3.08], [6.27, 7.18, 10.17], [8.43, 7.96, 0.84], [2.8, 8.74, 8.24], [6.03, 10.42, 1.71], [5.44, 9.17, 3.97], [6.58, 4.87, 3.03], [4.08, 1.19, 6.45]], "Si": [[0.14, 5.65, 4.81], [4.68, 2.63, 5.98], [5.46, 7.61, 3.52], [3.11, 9.79, 9.49], [9.92, 2.37, 8.01], [8.77, 3.11, 1.18], [9.95, 10.35, 7.02], [9.16, 6.86, 10.84], [1.22, 3.76, 9.38], [9.26, 3.47, 5.14], [3.28, 3.34, 3.14], [8.08, 4.62, 8.99], [3.65, 3.84, 0.05], [7.02, 1.79, 4.44], [5.47, 10.63, 3.15], [6.87, 5.39, 4.55], [4.71, 6.49, 5.93], [0.06, 5.0, 0.58], [1.95, 5.65, 7.16], [9.46, 8.92, 1.83], [0.8, 10.31, 0.48], [2.41, 0.51, 2.83], [5.39, 3.07, 8.74], [4.75, 0.48, 7.77], [8.99, 0.17, 0.16], [1.48, 8.49, 7.31]], "Y": [[9.65, 7.31, 7.54], [6.1, 5.67, 0.7], [4.57, 7.13, 9.01], [6.73, 9.27, 5.99], [0.32, 9.02, 4.29], [6.5, 9.24, 0.04]]}}, "density": {"method": "The volume that VASP's r²SCAN+rVV10 gave after the learned potential's quench.", "known_error": "It was 4% from the measured density (root mean square) in 45 oxide glasses and dense films.", "g_per_cm3": 2.87}, "thermal_conductivity": {"method": "Calculated by the harmonic theory of Allen and Feldman, in r²SCAN+rVV10 without spin, by our plane-wave PAW DFT code. That relaxed the cell's atoms again at its volume, to 0.003 eV/Å, and found its force constants by perturbation theory, at 500 eV and Γ. They were interpolated to 4×4×4 wavevectors, with the long-ranged forces of the Born charges. A mode's diffusivity sums its couplings to the others by the heat flux, and we gave that sum's delta function a Gaussian's standard deviation of 1.5 meV, which is four spacings of the lower half of the modes. The modes have Bose–Einstein statistics, and the structure is frozen at every temperature. Anharmonicity, the long free paths of sound waves, any electrons' heat and a film's interfaces are left out.", "known_error": "It usually reads low, and it failed its check on films. For about 55 bulk oxide glasses at room temperature, it gave a median 0.8 of the measured value, and 0.65 to 1.1 for eight in ten. About a quarter of those were measured as diffusivities, which we multiplied by our own heat capacities. For 19 oxide and nitride films the median was 0.8 too, but that range was 0.5 to 1.6, and it predicted the changes between one laboratory's films no better than assuming none. In–Zn and In–Ga–Zn oxides read 0.45 to 0.75, and no oxide of Hf or Zr could be checked. Other temperatures are nearly unchecked, and the cold values can be much lower still, as Si₃N₄'s was at 100 K.", "at_300_k_w_per_m_k": 0.793, "along_x_y_and_z_at_300_k_w_per_m_k": [0.794, 0.781, 0.802], "by_temperature_w_per_m_k": {"100 K": 0.403, "150 K": 0.55, "200 K": 0.655, "250 K": 0.733, "300 K": 0.793, "400 K": 0.876, "500 K": 0.928, "600 K": 0.963}}, "dielectric_response": {"method": "Perturbation theory in r²SCAN+rVV10 by our DFT code, on a shifted 2×2×2 mesh, with the ions' part from the harmonic modes at Γ. One soft mode can dominate that part in a cell.", "known_error": "These weren't themselves checked against measurements. In 356 oxide cells both constants were a median 2% above those of a method in VASP, whose static constant erred by about 25% against measured oxides. That one was 1.6 to 1.8 times too high for five of nine films with much La or Zr, and only 0.4 to 0.6 of the four highest measured constants, those of Nb₂O₅, SrTa₂O₆, LaLuO₃ and a bismuth borate.", "electronic_dielectric_constant": 2.52, "static_dielectric_constant": 5.91, "mean_born_charges_e": {"B": 2.24, "O": -1.72, "Si": 3.26, "Y": 3.48}}, "run_times": ["r²SCAN+rVV10 relaxation, perturbation theory with a field and Allen–Feldman sums in our DFT code (98 atoms): 456 s on 16 vCPUs (AMD EPYC)."]}